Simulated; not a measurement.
{"formula": "LiBaB9O15", "space_group": "R-3c", "property": "an insulator's band gap by Slater's half-occupation idea, a semilocal stand-in for GW", "method": {"name": "the DFT-1/2 method, starting from the crystal as relaxed in r²SCAN", "program": "VASP 6.6.1; Quantum ESPRESSO 7.5 for the free atoms' tabulated potentials", "run_in": "PBEsol-1/2", "in_general": "Ferreira, Marques and Teles's method (2008) adds to PBEsol the change in an atom's potential on losing half an electron, cut off to give the widest gap. It is self-consistent, without spin–orbit coupling. Against Tran and Blaha's measured gaps (2017), ours average 0.3 eV too wide for 32 semiconductors (at worst 1.0), and too narrow for five wide-gap oxides (0.5), seven wide-gap halides (1.0), and copper(I) oxide and halides (0.9). Quantum ESPRESSO's atomic code gives that change in the potential, and VASP the levels. Our own scripts trim the change, add it to the PAW data, choose the shells and radii, and find the band edges.", "caveats": ["Its base functional and its rule for d shells were kept here partly because the alternatives overshot measured gaps further, and this crystal may have been among those compared."]}, "structure": {"cell": {"a": 11.019, "c": 17.066}, "sites": [["Li", "6a", 0, 0, 0.25], ["Ba", "6b", 0, 0, 0], ["B", "18e", 0.4309, 0, 0.25], ["B", "36f", 0.0652, 0.2688, 0.1888], ["O", "18e", 0.1725, 0, 0.25], ["O", "36f", 0.0158, 0.2686, 0.9723], ["O", "36f", 0.1056, 0.5513, 0.7936]], "relaxed_in": "r²SCAN", "starting_structure": "a measured one from the Crystallography Open Database"}, "values": {"band_gap_in_PBEsol-1/2_in_eV": 9.02, "excess_of_the_least_direct_gap_over_the_band_gap_in_PBEsol-1/2_in_eV": 0}, "notes_on_the_results": {"notes": ["Band gap in PBEsol-1/2, by VASP, on the structure that r²SCAN gave: 9.02 eV, direct, at Γ.", "In plain PBEsol, the valence top's projection on the atoms' orbitals is 98% O p. Half an electron was taken from O 2p.", "The radius was scanned on a coarser k-mesh, where plain PBEsol gives a gap of 5.73 eV. With O 2p's potential cut off at 1.24, 1.45 and 1.70 Å, the gap is 8.59, 9.04 and 8.35 eV, so 1.43 Å was taken, at the peak of a curve through those.", "With the correction, the projection is 98% O p at the valence top, and 63% O s and 16% B s at the conduction bottom. Only 20% of the bottom projects on the atoms' orbitals, so much of it lies outside their spheres, which those shares don't show.", "Band gap in r²SCAN itself, by our DFT code in the ground state: 6.23 eV, direct, at Γ."]}, "run_times": {"this_calculation": ["VASP, PBEsol-1/2 ground state and band-edge search, with the coarser runs that choose the correction (52 atoms, 3×3×3 k-mesh): 18 min on 16 vCPUs (Intel Xeon)."]}}